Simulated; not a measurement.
{"material": "amorphous In₅₅Sn₂₄Ga₂₁ oxide", "family": "amorphous oxide semiconductors", "design": {"base": "In", "second": "Sn", "second_percent": 24, "third": "Ga", "third_percent": 21, "fourth": null, "fourth_percent": 0}, "nominal_atomic_percent": {"Ga": 8.02, "In": 20.99, "O": 61.83, "Sn": 9.16}, "method": "One cell of this glass, which learned potentials quenched from the melt and DFT then relaxed. One cell's values scatter about the glass's. Springs kept the hot anions from pairing. So fast a quench leaves more disorder than a real glass has, and the composition may really crystallise or unmix. VASP then calculated the cells in r²SCAN+rVV10 at one k-point, without spin. A cell counts as relaxed if no force is over 0.15 eV/Å. A learned potential proposes how the ions follow a strain or a field, and directions in which it slides are pinned. That can leave one cell's modulus a fifth too high. The moduli are Voigt's averages, an upper bound. Neighbours are counted within 1.32 times the cation's usual distance to its three nearest anions, and their means are over the cations. The mean bond length averages each kind of bond's median. The formation energy is from the elements' crystals and molecules, whose runs had their own cutoff and k-meshes, with no correction. The electrons' responses are plain r²SCAN's. ε∞ is from our DFT code, by perturbation theory on a 3×3×3 mesh, with the cells as VASP had relaxed them. The ions' part of κ is VASP's, with Born charges from a finite field at one k-point. The spectrum is VASP's, of independent electrons on a 3×3×3 mesh, with the empty bands raised by HSE06's shift. Tauc's line is fitted where α is 30,000 to 200,000 per cm, and no gap is given where it ends well below the cells' lowest transitions. The index is at 633 nm, from our DFT code's ε∞, with that spectrum's dispersion.", "check_against_measurements": {"summary": "Against measurements on dense films and bulk glasses of oxides and oxynitrides, this method's mean error, and its root-mean-square error in a change, were: density 1% low and 5% (45 cases); Young's modulus 18% low and 21% (29 cases); index 1% high and 3% (34 cases); dielectric constant κ 3% low and 37% (76 cases); Tauc gap 13% low and 23% (31 cases, and 1 with no value). Over amorphous materials of all sorts, they were 1% high and 2% for 50 bond lengths, and 1% high and 13% for 53 coordination numbers. No formation energy or thermal conductivity was compared. Those cases had ε∞ from VASP's finite field at one k-point, so the index and κ with our DFT code's ε∞ haven't been compared with measurements.", "properties": {"density": {"bar": "met", "least_change_taken_as_resolved": "12%"}, "Young's modulus": {"bar": "missed, with an error in a change of 21% (23% among films), against a bar of 11% and 64% for predicting no change", "least_change_taken_as_resolved": "26%"}, "refractive index": {"bar": "missed, with an error in a change of 4.1% among films, against a bar of 3.5% and 19% for predicting no change", "least_change_taken_as_resolved": "7%"}, "dielectric constant κ": {"bar": "missed, with an error in a change of 37% (45% among films), against a bar of 15% and 90% for predicting no change", "least_change_taken_as_resolved": "57%"}, "mean bond length": {"bar": "missed, with an error in a change of 2.7% among films, against a bar of 2% and 22% for predicting no change", "least_change_taken_as_resolved": "4%"}, "mean coordination number": {"bar": "missed, with an error in a change of 13% (15% among films), against a bar of 10% and 69% for predicting no change", "least_change_taken_as_resolved": "17%"}}}, "atoms_in_the_cell": {"Ga": 8, "In": 22, "O": 63, "Sn": 9}, "density_g_per_cm3": 6.364, "youngs_modulus_gpa": 113.551, "mean_coordination": 5.41, "mean_bond_length_angstrom": 2.088, "formation_energy_ev_per_atom": -1.795, "static_dielectric_constant": 14.026, "refractive_index": 2.113, "bulk_modulus_gpa": 104.245, "shear_modulus_gpa": 43.062, "electronic_dielectric_constant": 4.223, "hse06_gap_between_levels_at_gamma_ev": 2.286, "failures": [], "structure_from_the_learned_potential": {"cubic_cell_side_angstrom": 11.071, "positions_angstrom": {"Ga": [[4.25, 10.914, 10.491], [10.432, 7.78, 10.346], [1.267, 7.071, 7.697], [8.314, 5.458, 9.546], [6.34, 4.696, 1.165], [0.639, 0.985, 3.212], [1.045, 4.62, 9.384], [6.385, 6.665, 7.145]], "In": [[6.752, 2.551, 10.179], [10.753, 5.499, 1.217], [1.075, 2.11, 0.339], [5.304, 4.918, 4.333], [3.461, 1.971, 8.469], [8.071, 3.317, 6.828], [8.768, 0.508, 5.253], [1.592, 10.372, 9.352], [8.736, 2.433, 2.251], [4.527, 7.431, 2.08], [9.855, 8.625, 3.806], [9.678, 10.641, 0.623], [5.71, 7.792, 10.165], [0.196, 3.191, 6.581], [3.35, 10.177, 3.623], [4.418, 2.229, 1.798], [6.558, 10.404, 2.188], [6.287, 8.818, 4.932], [6.563, 10.838, 8.198], [2.189, 4.23, 3.282], [3.904, 5.317, 9.821], [0.535, 10.139, 6.011]], "O": [[7.147, 6.181, 10.912], [6.2, 8.592, 0.985], [9.921, 4.153, 2.674], [9.665, 4.112, 5.615], [0.666, 4.106, 0.046], [3.529, 3.822, 4.8], [1.884, 8.837, 7.537], [1.922, 6.252, 9.191], [5.191, 6.521, 8.531], [5.105, 9.186, 3.222], [5.213, 1.3, 9.449], [9.422, 7.048, 5.301], [9.822, 5.974, 10.42], [7.086, 8.38, 6.797], [4.233, 6.746, 0.166], [5.922, 6.587, 5.382], [2.604, 8.329, 2.636], [1.96, 11.052, 2.36], [6.38, 6.175, 2.377], [0.278, 10.976, 7.857], [10.569, 1.004, 10.315], [5.635, 3.659, 2.644], [8.905, 8.556, 0.163], [1.913, 2.23, 6.997], [2.754, 3.762, 9.221], [7.877, 0.974, 9.466], [3.571, 8.446, 5.228], [5.017, 0.407, 1.081], [4.371, 1.23, 3.853], [0.797, 5.785, 3.501], [10.722, 9.647, 2.173], [10.636, 7.718, 8.354], [8.079, 0.526, 1.485], [5.448, 9.707, 9.555], [7.829, 8.758, 3.159], [4.537, 1.743, 6.538], [7.753, 3.502, 0.737], [2.522, 1.09, 10.338], [9.663, 1.821, 6.989], [10.819, 4.276, 8.226], [2.895, 9.569, 10.97], [7.977, 2.143, 4.172], [3.342, 10.885, 8.364], [10.696, 1.553, 1.808], [2.502, 10.948, 5.449], [6.85, 10.908, 4.343], [7.254, 1.19, 6.693], [2.531, 2.968, 1.714], [10.713, 0.332, 4.561], [0.744, 8.605, 4.62], [6.365, 3.636, 5.657], [7.635, 3.907, 8.797], [5.178, 3.884, 10.982], [0.655, 7.275, 0.625], [8.089, 6.416, 7.96], [0.179, 9.524, 10.585], [5.394, 10.162, 6.465], [1.275, 2.463, 4.264], [1.554, 6.186, 6.139], [8.631, 9.888, 8.322], [9.468, 9.596, 5.773], [3.565, 6.037, 3.442], [9.457, 6.729, 2.529]], "Sn": [[2.976, 1.966, 5.329], [3.553, 9.694, 6.81], [1.391, 9.1, 1.228], [9.63, 0.585, 8.608], [6.045, 1.636, 5.109], [2.142, 7.175, 4.495], [9.031, 8.154, 7.184], [9.909, 5.461, 4.205], [7.813, 7.46, 1.509]]}}, "structure_relaxed_by_dft": {"cubic_cell_side_angstrom": 11.042, "positions_angstrom": {"Ga": [[4.242, 10.88, 10.465], [10.395, 7.765, 10.318], [1.261, 7.039, 7.681], [8.295, 5.417, 9.529], [6.331, 4.691, 1.158], [0.629, 0.987, 3.19], [1.015, 4.615, 9.377], [6.362, 6.629, 7.13]], "In": [[6.749, 2.51, 10.172], [10.724, 5.491, 1.231], [1.085, 2.1, 0.33], [5.305, 4.909, 4.309], [3.461, 1.964, 8.452], [8.059, 3.322, 6.822], [8.749, 0.512, 5.245], [1.601, 10.311, 9.318], [8.701, 2.442, 2.246], [4.507, 7.422, 2.077], [9.825, 8.619, 3.789], [9.64, 10.642, 0.608], [5.679, 7.758, 10.134], [0.204, 3.212, 6.559], [3.361, 10.191, 3.588], [4.418, 2.244, 1.746], [6.54, 10.385, 2.184], [6.276, 8.792, 4.925], [6.56, 10.785, 8.171], [2.185, 4.224, 3.268], [3.883, 5.271, 9.809], [0.538, 10.112, 5.996]], "O": [[7.122, 6.16, 10.884], [6.171, 8.579, 0.968], [9.874, 4.149, 2.674], [9.638, 4.123, 5.605], [0.65, 4.092, 0.067], [3.527, 3.826, 4.794], [1.896, 8.802, 7.531], [1.925, 6.238, 9.189], [5.17, 6.456, 8.521], [5.093, 9.164, 3.215], [5.218, 1.28, 9.416], [9.377, 7.038, 5.299], [9.795, 5.955, 10.41], [7.04, 8.369, 6.826], [4.23, 6.686, 0.184], [5.927, 6.577, 5.351], [2.589, 8.323, 2.643], [1.956, 11.04, 2.315], [6.37, 6.162, 2.386], [0.287, 10.94, 7.833], [10.567, 1.022, 10.27], [5.66, 3.628, 2.644], [8.867, 8.551, 0.163], [1.907, 2.235, 6.982], [2.718, 3.728, 9.212], [7.876, 0.938, 9.474], [3.576, 8.403, 5.225], [5.002, 0.393, 1.088], [4.353, 1.234, 3.829], [0.785, 5.775, 3.5], [10.689, 9.653, 2.169], [10.607, 7.69, 8.332], [8.032, 0.555, 1.46], [5.402, 9.655, 9.49], [7.802, 8.747, 3.147], [4.537, 1.759, 6.525], [7.764, 3.519, 0.708], [2.548, 1.063, 10.333], [9.657, 1.826, 6.966], [10.756, 4.289, 8.205], [2.9, 9.504, 10.937], [7.965, 2.146, 4.166], [3.319, 10.877, 8.311], [10.647, 1.555, 1.786], [2.506, 10.919, 5.423], [6.836, 10.886, 4.326], [7.241, 1.19, 6.69], [2.527, 2.965, 1.704], [10.687, 0.324, 4.548], [0.733, 8.568, 4.622], [6.36, 3.651, 5.65], [7.601, 3.867, 8.788], [5.146, 3.829, 10.98], [0.649, 7.264, 0.642], [8.075, 6.371, 7.933], [0.17, 9.511, 10.555], [5.383, 10.161, 6.42], [1.27, 2.466, 4.245], [1.555, 6.141, 6.121], [8.625, 9.845, 8.31], [9.432, 9.57, 5.759], [3.556, 6.016, 3.419], [9.425, 6.726, 2.525]], "Sn": [[2.972, 1.972, 5.317], [3.555, 9.668, 6.783], [1.383, 9.084, 1.226], [9.615, 0.585, 8.575], [6.035, 1.646, 5.097], [2.144, 7.153, 4.484], [9.0, 8.121, 7.163], [9.873, 5.463, 4.194], [7.786, 7.449, 1.501]]}}, "run_times": ["r²SCAN response to a field in our DFT code, 4 runs (97 to 102 atoms): 25 to 36 s each on one H100."]}